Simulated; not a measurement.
{"film": "Mo", "face": "Mo(110)", "precursor": "Mo(acac)3", "co_reactants": ["O2", "NH3"], "abbreviations": {"Hacac": "acetylacetone (enol), C5H8O2", "acac": "acetylacetonate, C5H7O2"}, "about": "A calculated cycle of thermal atomic layer deposition (ALD), in growth on one face of the film itself, so it says nothing of nucleation on another material. Its values are calculated, and use a measurement only where they say so. The precursor and the process may never have been tried, and volatility wasn't calculated. * marks an adsorbed species, (g) a gas and (s) a solid. Formulas show which atoms are joined, and no multiple bonds.", "caveat": "In rev-vdW-DF2's tests of this slab with Cl, CO and an adatom, a finer k-mesh than the energies' moved an energy of adsorption by up to 0.03 eV (1.5%), a wider cell (where the site was the same) by 0.02 eV (0.8%), and more held layers by 0.02 eV (0.9%), where the percentages are of those energies' mean size.", "series": ["Thermal ALD on Mo(110) with O2 and then NH3, in which the metal's precursor changes", "Thermal ALD on Mo(110) from Mo(acac)3, in which the co-reactant changes", "Thermal ALD from Mo(acac)3 and O2 and then NH3, in which the film or its face changes"], "conditions": "Mo(acac)3 at 10 Pa for 2 s, then O2 at 100 Pa for 10 s, then NH3 at 100 Pa for 10 s, each followed by 5 s in vacuum.", "method": {"slab": "The slab was cut from the crystal at rev-vdW-DF2's lattice (a = 3.149 Å), and is 6.7 Å thick, with its lowest 50% of atoms held.", "dft": "Plane-wave PAW DFT in our DFT code. Each adsorbed fragment and each step was calculated alone on a slab about 11 to 14 Å wide. Learned potentials proposed poses and paths, and rev-vdW-DF2 gave the structures and the adsorbates' harmonic vibrations. r²SCAN+rVV10, optB88-vdW and RPBE are single points on those. optB88-vdW is close kin to rev-vdW-DF2, so their agreement shows little. RPBE has no dispersion, and can leave a molecule unbound on those structures, which acts as a false barrier to its landing, so its kinetics means little for bulky precursors.", "network": "The steps were listed by rule: the loss of each ligand, the scissions of small fragments, chosen transfers of H and of ligands, and the ways to volatile products. A step outside that list may be faster. A metal complex or silane that any of our cycles doses is taken only in the pose in which it lands, even where a step makes it on the face. Some have a form that is lower by 0.2 to about 2 eV, so such a step can be far too slow. A larger ligand breaks down only by the one or two routes that a rough search with the learned potential PET-MAD found easiest, and takes H in one order. That choice matters: for one Ru precursor, adding other cycles' carbon fragments cut the growth 7 to 600 times, and the precursor's own deposition thousands of times.", "rates": "Harmonic transition-state theory, on the adsorbates' own modes less a saddle's lowest, with those under 50 cm⁻¹ raised to that, and ideal gases with their full entropy. There's no tunnelling, and equivalent paths count once. Diffusion and a molecule's landing in its adsorbed state are assumed to have no barrier. An atom joins or leaves a solid, with no barrier, as a bare adatom. On a flat face a lone one usually lies well above the solid, so the last ligand may leave more easily at a real step or island. A metal atom can also do so with one of the face's O, as at a kink, and in a further run with one halogen. Either can give etching, which may or may not be real. Where DFT's layers of a compound film's own elements, or of Al or Zn, gather into islands, atoms also pass straight between those and the solids, which can speed etching as well as growth, though a step's values are a lone adatom's. Other atoms first have to leave theirs.", "simulation": "Our own mean-field rate equations, with 15 sites a nm² and nothing fitted to measurements, ran from the clean face for up to 100 cycles. Residues can go on building up for thousands, so even a growth that isn't marked as still changing may later fall, or stop. By-products never return, one with a metal, Si or B but no C or H leaves no faster than its vapour pressure in that functional allows (where it isn't also a reactant, and the calculated solids and 100 Pa of O2 can make it up; RPBE's is often many powers of ten above the others', and can give false etching), and the face keeps its structure. In a cycle, residues stay on top and block the face, and a solid that their chemical potentials favour is only noted. The precursor was also run by itself, on the steps that all its cycles on this face share, and once more with its metal's carbides, nitrides, oxides and phosphides free to grow and one atomic layer of the film within reach. Any carbon of its own can also become graphite, with no barrier, in a third such run, and in no other. In those three its own O, and its N except on a nitride, are crowded as its other fragments are. No other solid has a surface of its own, so the model can miss the growth of an oxide that ends a real window. The cycles ended sooner only where they repeated exactly, or were very slow to integrate. Any others are marked as still changing if their deposit varied by over 5% plus 0.005 atoms a nm² in the last 30, unless they swing. A swing's mean can depend on the time steps. Bare foreign adatoms that are under 1e-20 a site name no solid, unless the face also holds islands of them, or bare carbon chains.", "crowding": "A fragment's binding weakens as in DFT's layers of it, or of one with the same two or more atoms other than H, and steeply beyond the densest, which a small cell can make too sharp for a large ligand. Any other, and NH3, is raised by the layer's spreading pressure times its van der Waals footprint, and if it's volatile by at most its binding. Any attraction in DFT's layers is left out, unless single atoms gather into islands. A gas with a calculated vapour pressure counts as volatile above 1e-4 Pa, a sharp switch that can itself start or stop the growth. Only this cycle's own layers lend their curves, so another cycle on this face may crowd the same fragment differently. A molecule that may lie on top of the layer takes almost no room, so one that evaporates slowly can pile up past a layer. A metal complex's saddle is raised as its reactants are, and any other by the mean of its two sides. There are no hydrogen bonds between unlike species, so NH3 and H2O are hindered too much. In 5678 of our rev-vdW-DF2 calculations of a fragment or a saddle in a layer of another, made after this rule was chosen, the mean rise was 0.52 eV, and 0.80 eV by this rule, whose mean error was 0.50 eV (77% of the rises' mean size). 40% of those layers were of O, CO, Cl or F, and 75% on pure metals. A full layer can jam, since a step's products need their whole size in it, which can give a false lack of growth. Growth can be very sensitive to those sizes: making one residue 7% smaller cut one cycle's a hundredfold, and giving fragments that differ only in H their own sizes, in place of one, moved some onsets by over 200 K, in several functionals alike. The model also assumes that H crowds only H, that bare metal atoms crowd only each other, that a co-reactant's own O, N, halogen, Si, B, Al or Zn species crowd only each other (but for O beside a halide or oxide precursor), and that all the rest crowd each other. In DFT's layers those groups do crowd each other. The assumption stands in for a real layer's defects and for reactions on top of it, so the groups' amounts can add up to more than a real face holds. One further run has a single group. Where a layer was calculated in two cells, and its lone fragment binds more strongly in the wider one than in the narrower, that gain is left out, as is any smaller repulsion."}, "checks_against_measurements": ["This model missed our pass mark against published processes (70% of each outcome right, and temperatures within 50 K, better than guessing their median and 75% in order). So did an earlier version, whose cases guided its changes. It ran at its own doses, on flat faces, and is fitted to no case, but wasn't built blind to any. Growth counted, self-limited or not, at any temperature that the paper tried, unless one foreign solid stayed favoured. The figures are rev-vdW-DF2's. Its new cases are too few for a pass. Of 6 processes that grew the metal, it grew it in 3, but all of those are just old cases with one more dose. In 6 that grew an oxide or a nitride, it grew no metal, but nothing else either. For 7 precursors, its temperatures of decomposition were a mean 219 K from the published ones (42% of the absolute temperature; +162 K with its sign), or 120 K (23%; +40 K) if their carbon can become graphite, against 85 K for guessing their median. Many of the published ones are only upper bounds, and one is disputed. On the old cases, which are no test of the changes, it grew the metal in 19 of the 24 that did (RPBE in 4, and rev-vdW-DF2 in 2 if every adsorbate crowds every other), and wrongly in 3 of the 11 that didn't. It was off by 78 K (16%; +58 K) in 18 lowest reported temperatures of growth, against 47 K for guessing, and by 267 K (50%; +255 K) in 8 of decomposition, or 126 K (24%; +37 K) with graphite, against 86 K. Temperatures outside 50 to 650 °C count as those ends, and without graphite 9 of the 15 precursors didn't decompose below 650 °C. Most of the processes that grew the metal burn the ligands of Ru, Rh or Ir, and none confirms the model's growth from a chloride, or of a silicide or an aluminide.", "Against the tabulated enthalpies of 26 whole reactions of 12 precursors (halides, carbonyls and RuO₄), for each molecule of precursor, the mean absolute error was 1.57 eV (47% of the mean size) in rev-vdW-DF2, 1.59 (47%) in r²SCAN+rVV10, 1.94 (57%) in optB88-vdW and 1.76 (52%) in RPBE. Every one was too far uphill in every method, so the methods' spread doesn't show this error. VASP repeated three of them in all but RPBE, and was a further 0.05 to 0.36 eV uphill (2% to 13% of the error). In rev-vdW-DF2, 93 differences between them of over 0.3 eV (5.1 on average) were 15% off, and 95% had the right sign. So rev-vdW-DF2 missed our pass mark (0.5 eV and 15%). For 3 that burn two precursors' ligands, the mean absolute error was 5.53 eV (8.9% of the mean size) in rev-vdW-DF2, 4.46 (7.1%) in r²SCAN+rVV10, 5.67 (9.1%) in optB88-vdW and 4.88 (7.8%) in RPBE. So rev-vdW-DF2 missed our pass mark (the same).", "Against 15 barriers of small molecules on Ru, Rh, Ir and NiAl, derived from measurements (three are those of functionals that match molecular beams, one of them RPBE), the mean absolute error was 0.41 eV (46% of the mean size) in rev-vdW-DF2, 0.50 (55%) in r²SCAN+rVV10, 0.35 (39%) in optB88-vdW and 0.16 (18%) in RPBE. On average rev-vdW-DF2 put the 7 from the gas 0.56 eV (77%) too low, the 5 splittings on the surface 0.29 eV (31%) too low and the 3 recombinations 0.28 eV (22%) too high. In rev-vdW-DF2, 29 differences between them of over 0.2 eV (0.87 on average) were 58% off, and 86% had the right sign. So rev-vdW-DF2 missed our pass mark (0.2 eV and 25%, with differences under 50% off and 85% right in sign). RPBE met it. Trends between faces are barely tested. No measured case had a halogen, a precursor or a large ligand, or was on Mo or a silicide.", "Against 9 binding energies of H, O and small molecules on Ru, Rh and Ir, derived from measurements, the mean absolute error was 0.33 eV (29% of the mean size) in rev-vdW-DF2, 0.49 (43%) in r²SCAN+rVV10, 0.33 (29%) in optB88-vdW and 0.29 (25%) in RPBE. In rev-vdW-DF2, all of them were too strong. RPBE's error is mostly that of NH₃ and two alkanes, which it binds too weakly or not at all. In rev-vdW-DF2, 7 differences between them of over 0.2 eV (0.61 on average) were 25% off, and 100% had the right sign. So rev-vdW-DF2 missed our pass mark (0.2 eV and 25%, with differences under 50% off and 85% right in sign). Trends between faces are barely tested. No measured case had a halogen, a precursor or a large ligand, or was on Mo or a compound."], "this_network": {"fragments": 105, "steps": {"with a saddle": 186, "with no saddle on their lowest proposed path": 2, "with an estimated top": 8}, "layers": 17}, "how_steps_are_given": "All are for the bare face, and count from reactants that lie apart, so crowding changes them. A rate is the constant times each reactant's coverage, and a landing's is for one site at its dose's pressure. The bonds and the prefactor are rev-vdW-DF2's, and the prefactor goes with the electronic barrier at 300 °C. The lists of fastest steps rank only scissions, chosen transfers and desorption, and not additions or most other reverse steps, which may be faster.", "cycle": {"simulation": "rev-vdW-DF2's at 400 °C", "outcome": "self-limited growth, with solid MoO2 favoured", "its last cycle's balance for each Mo atom, to two figures, without traces but with side reactions, which an endless supply of gas can make huge": "Mo(acac)3(g) + 9.2 O2(g) → Mo(s) + 9.4 CO2(g) + 5.6 CO(g) + 10 H2(g)", "route": "One closed route along that cycle's net flows, for one unit of Mo. Others run beside it, so its net reaction needn't be the balance. On balance this route takes up no NH3.", "net": {"reaction": "Mo(acac)3(g) + 9 O2(g) → Mo(s) + 9 CO2(g) + 6 CO(g) + 21/2 H2(g)", "electronic energy, and free energy at 200, 300 and 400 °C with each gas at 1 bar, in eV": {"rev-vdW-DF2": [-24.85, -36.81, -38.85, -40.9], "r²SCAN+rVV10": [-22.52, -34.48, -36.52, -38.57], "optB88-vdW": [-25.14, -37.11, -39.14, -41.19], "RPBE": [-26.33, -38.3, -40.33, -42.38]}, "agreement": "The functionals agree on the sign at 300 °C, where they differ by up to 3.81 eV, or 10% of its mean size.", "by_other_methods": {"about": "Enthalpy at 298 K, partly from measurement. The gases and the solid's free atoms are in each method, in Gaussians, with rev-vdW-DF2's vibrations. The atoms condense by their elements' measured enthalpies of sublimation (CRC Handbook, 2000), and a compound forms from its elements in rev-vdW-DF2. It has no spin–orbit coupling, whose lowering of a heavy atom would put deposition further downhill. No rate or simulation uses it. Against the tabulated enthalpies of 12 reductions of gaseous halides and oxides by H₂, the mean absolute error was 0.46 eV (20% of the mean size) in ωB97M-V, 0.55 (23%) in ωB97M(2) and 0.35 (15%) in CCSD(T). So ωB97M-V missed our pass mark (0.5 eV and 15%). On the 26 reactions by which the slabs' methods were checked, the mean absolute error was 0.72 eV (21% of the mean size) in ωB97M-V, 0.85 (25%) in ωB97M(2) and 0.32 (9.4%) in CCSD(T). On the 3 that burn ligands, the mean absolute error was 1.68 eV (2.7% of the mean size) in ωB97M-V, 1.68 (2.7%) in ωB97M(2) and 0.32 (2.1%) in CCSD(T) (on the 1 that gave a value). No scored case had Rh or Ir.", "enthalpy_at_25_°C_eV": {"ωB97M-V": -29.85, "ωB97M(2)": -30.33}}}, "doses": [{"dose": "Mo(acac)3", "sum": "Mo(acac)3(g) → Mo(s) + 6 CO(g) + 21/2 H2(g) + 9/2 C2*", "steps": [{"step": "Mo(acac)3(g) → Mo(acac)3*", "rev-vdW-DF2": [-6.83, 0.0, 3.6, 3.6, 3.5], "r²SCAN+rVV10": [-7.29, 0.0, 3.6, 3.6, 3.5], "optB88-vdW": [-6.5, 0.0, 3.6, 3.6, 3.5], "RPBE": [-1.99, 0.0, 3.6, 3.6, 3.5]}, {"step": "Mo(acac)3* → Mo(CH3C(O)CC(CH3)O)(acac)2* + H*", "rev-vdW-DF2": [-0.32, 0.64, 7.8, 8.9, 9.7], "r²SCAN+rVV10": [-0.18, 0.88, 5.3, 6.8, 7.9], "optB88-vdW": [-0.25, 0.65, 7.8, 8.9, 9.6], "RPBE": [0.04, 0.63, 8.0, 9.0, 9.7], "bonds_at_the_saddle": "C–H 1.50 Å", "log10_prefactor": 14.5}, {"step": "Mo(CH3C(O)CC(CH3)O)(acac)2* → Mo(acac)2* + CH3C(O)CC(CH3)O*", "rev-vdW-DF2": [-1.32, 6.5, 7.7, 8.6], "r²SCAN+rVV10": [-1.39, 0.68, 6.3, 7.6, 8.4], "optB88-vdW": [-1.18, 6.6, 7.8, 8.6], "RPBE": [-1.12, 0.83, 4.7, 6.2, 7.3], "bonds_at_the_saddle": "Mo–O 2.87 Å", "log10_prefactor": 13.5}, {"step": "Mo(acac)2* → Mo(CH3C(O)CC(CH3)O)(acac)* + H*", "rev-vdW-DF2": [-0.6, 1.2, 1.7, 3.7, 5.2], "r²SCAN+rVV10": [-0.6, 1.31, 0.5, 2.8, 4.4], "optB88-vdW": [-0.62, 1.22, 1.4, 3.5, 5.0], "RPBE": [-0.77, 1.02, 3.5, 5.3, 6.5], "bonds_at_the_saddle": "C–H 1.55 Å", "log10_prefactor": 14.3}, {"step": "Mo(CH3C(O)CC(CH3)O)(acac)* → Mo(acac)* + CH3C(O)CC(CH3)O*", "note": "Its top is the highest of several saddles.", "rev-vdW-DF2": [0.39, 1.7, -4.2, -1.1, 1.1], "r²SCAN+rVV10": [0.46, 1.79, -5.2, -1.9, 0.4], "optB88-vdW": [0.27, 1.67, -3.9, -0.9, 1.3], "RPBE": [-0.14, 1.63, -3.4, -0.5, 1.6], "bonds_at_the_saddle": "Mo–O 2.73 Å", "log10_prefactor": 13.8}, {"step": "Mo(acac)* → Mo(CH3C(O)CC(CH3)O)* + H*", "rev-vdW-DF2": [-0.36, 0.57, 8.2, 9.1, 9.8], "r²SCAN+rVV10": [-0.4, 0.6, 8.0, 8.9, 9.6], "optB88-vdW": [-0.37, 0.59, 8.0, 8.9, 9.6], "RPBE": [-0.41, 0.54, 8.5, 9.4, 10.0], "bonds_at_the_saddle": "C–H 1.59 Å", "log10_prefactor": 14.2}, {"step": "Mo(CH3C(O)CC(CH3)O)* → Mo* + CH3C(O)CC(CH3)O*", "rev-vdW-DF2": [-0.32, 0.53, 7.0, 8.0, 8.6], "r²SCAN+rVV10": [-0.32, 0.54, 6.9, 7.9, 8.6], "optB88-vdW": [-0.3, 0.52, 7.1, 8.1, 8.7], "RPBE": [-0.23, 0.62, 6.1, 7.2, 8.0], "bonds_at_the_saddle": "Mo–O 2.61 Å", "log10_prefactor": 12.6}, {"step": "CH3C(O)CC(CH3)O* → CH3C(O)CC(CH2)O* + H*", "times": "3", "rev-vdW-DF2": [-0.19, 0.65, 6.6, 7.6, 8.3], "r²SCAN+rVV10": [-0.31, 0.61, 7.1, 8.0, 8.6], "optB88-vdW": [-0.15, 0.73, 5.9, 7.0, 7.8], "RPBE": [0.01, 0.84, 4.6, 6.0, 6.9], "bonds_at_the_saddle": "C–H 1.45 Å", "log10_prefactor": 13.4}, {"step": "CH3C(O)CC(CH2)O* → CH3C(O)CC(CH)O* + H*", "times": "3", "rev-vdW-DF2": [-0.21, 0.84, 5.2, 6.5, 7.4], "r²SCAN+rVV10": [-0.36, 0.84, 5.3, 6.5, 7.4], "optB88-vdW": [-0.07, 0.99, 3.6, 5.2, 6.3], "RPBE": [0.0, 0.99, 3.6, 5.2, 6.3], "bonds_at_the_saddle": "C–H 1.62 Å", "log10_prefactor": 13.9}, {"step": "CH3C(O)CC(CH)O* → CH2C(O)CC(CH)O* + H*", "times": "3", "rev-vdW-DF2": [0.01, 0.87, 5.1, 6.4, 7.4], "r²SCAN+rVV10": [-0.07, 0.91, 4.7, 6.1, 7.1], "optB88-vdW": [0.07, 0.96, 4.2, 5.7, 6.7], "RPBE": [0.18, 1.0, 3.7, 5.3, 6.4], "bonds_at_the_saddle": "C–H 1.51 Å", "log10_prefactor": 14.1}, {"step": "CH2C(O)CC(CH)O* → CH2C(O)CC(C)O* + H*", "times": "3", "rev-vdW-DF2": [-0.36, 5.1, 6.4, 7.3], "r²SCAN+rVV10": [-0.43, 0.86, 4.4, 5.8, 6.9], "optB88-vdW": [-0.36, 0.82, 4.8, 6.2, 7.1], "RPBE": [-0.34, 0.81, 4.9, 6.3, 7.2], "bonds_at_the_saddle": "C–H 1.52 Å", "log10_prefactor": 13.4}, {"step": "CH2C(O)CC(C)O* → CH2C(C)O* + CCO*", "times": "3", "rev-vdW-DF2": [-0.4, 0.64, 7.0, 8.2, 9.1], "r²SCAN+rVV10": [-0.35, 0.83, 5.0, 6.5, 7.6], "optB88-vdW": [-0.44, 0.59, 7.6, 8.7, 9.5], "RPBE": [-0.71, 0.3, 10.7, 11.2, 11.7], "bonds_at_the_saddle": "C–C 1.93 Å", "log10_prefactor": 13.8}, {"step": "CH2C(C)O* → CHC(C)O* + H*", "times": "3", "rev-vdW-DF2": [0.09, 1.0, 4.0, 5.5, 6.7], "r²SCAN+rVV10": [0.02, 1.05, 3.5, 5.2, 6.3], "optB88-vdW": [0.2, 1.1, 2.9, 4.6, 5.9], "RPBE": [0.22, 1.14, 2.5, 4.4, 5.6], "bonds_at_the_saddle": "C–H 1.67 Å", "log10_prefactor": 14.4}, {"step": "CHC(C)O* → CCO* + CH*", "times": "3", "rev-vdW-DF2": [-0.78, 0.52, 7.9, 8.9, 9.5], "r²SCAN+rVV10": [-0.86, 0.51, 8.0, 8.9, 9.6], "optB88-vdW": [-0.8, 0.52, 7.9, 8.8, 9.5], "RPBE": [-0.98, 0.49, 8.2, 9.1, 9.7], "bonds_at_the_saddle": "C–C 1.98 Å", "log10_prefactor": 13.4}, {"step": "CCO* → CO* + C*", "times": "6", "rev-vdW-DF2": [-0.3, 0.84, 4.9, 6.4, 7.5], "r²SCAN+rVV10": [-0.37, 0.89, 4.4, 6.1, 7.2], "optB88-vdW": [-0.3, 5.4, 6.9, 7.9], "RPBE": [-0.23, 0.64, 7.0, 8.2, 9.1], "bonds_at_the_saddle": "C–C 1.78 Å", "log10_prefactor": 13.9}, {"step": "CO* → CO(g)", "times": "6", "rev-vdW-DF2": [1.97, 1.97, -4.7, -1.1, 1.4], "r²SCAN+rVV10": [2.17, 2.17, -6.7, -2.8, -0.1], "optB88-vdW": [1.91, 1.91, -4.0, -0.5, 1.8], "RPBE": [1.45, 1.45, 0.9, 3.5, 5.3], "log10_prefactor": 16.2}, {"step": "CH* → C* + H*", "times": "3", "rev-vdW-DF2": [-0.01, 1.11, 2.3, 4.2, 5.5], "r²SCAN+rVV10": [-0.03, 1.18, 1.5, 3.5, 4.9], "optB88-vdW": [0.04, 1.17, 1.6, 3.6, 5.0], "RPBE": [0.16, 1.24, 0.9, 3.0, 4.5], "bonds_at_the_saddle": "C–H 1.53 Å", "log10_prefactor": 13.9}, {"step": "2 C* → C2*", "times": "9/2", "rev-vdW-DF2": [-0.13, 1.65, -4.3, -1.3, 0.9], "r²SCAN+rVV10": [-0.1, 1.72, -5.0, -1.9, 0.4], "optB88-vdW": [-0.21, 1.57, -3.5, -0.6, 1.4], "RPBE": [-0.35, 1.39, -1.5, 1.1, 2.8], "bonds_at_the_saddle": "C–C 2.06 Å", "log10_prefactor": 13.2}, {"step": "2 H* → H2*, with no saddle by assumption", "times": "21/2", "note": "Many starts of H2* fell apart as they relaxed on the learned potential PET-MAD, so the simulation lets it split and rejoin with no saddle, beside any path that has one. DFT didn't test that.", "reaction_energy_eV": {"rev-vdW-DF2": 1.01, "r²SCAN+rVV10": 1.13, "optB88-vdW": 0.99, "RPBE": 0.95}}, {"step": "H2* → H2(g)", "times": "21/2", "rev-vdW-DF2": [0.4, 0.4, 10.5, 11.1, 11.6], "r²SCAN+rVV10": [0.49, 0.49, 9.5, 10.3, 10.9], "optB88-vdW": [0.35, 0.35, 11.0, 11.6, 11.9], "RPBE": [0.21, 0.21, 12.6, 12.8, 13.0], "log10_prefactor": 14.7}, {"step": "Mo* → Mo(s)", "reaction_energy_eV": {"rev-vdW-DF2": -1.12, "r²SCAN+rVV10": -1.18, "optB88-vdW": -1.03, "RPBE": -0.99}}]}, {"dose": "O2", "sum": "9 O2(g) + 9/2 C2* → 9 CO2(g)", "steps": [{"step": "O2(g) → O2*", "times": "9", "rev-vdW-DF2": [-1.65, 0.0, 5.2, 5.1, 5.1], "r²SCAN+rVV10": [-1.42, 0.0, 5.2, 5.1, 5.1], "optB88-vdW": [-1.7, 0.0, 5.2, 5.1, 5.1], "RPBE": [-1.24, 0.0, 5.2, 5.1, 5.1]}, {"step": "O2* → 2 O*, with no saddle by assumption", "times": "9", "note": "Many starts of O2* fell apart as they relaxed on the learned potential PET-MAD, so the simulation lets it split and rejoin with no saddle, beside any path that has one. DFT didn't test that.", "reaction_energy_eV": {"rev-vdW-DF2": -6.85, "r²SCAN+rVV10": -7.38, "optB88-vdW": -6.89, "RPBE": -6.29}}, {"step": "C2* + O* → CCO*", "times": "9/2", "rev-vdW-DF2": [2.17, 2.7, -15.2, -10.2, -6.7], "r²SCAN+rVV10": [2.36, 2.87, -17.0, -11.7, -8.0], "optB88-vdW": [2.22, 2.74, -15.7, -10.6, -7.0], "RPBE": [1.98, 2.7, -15.2, -10.2, -6.7], "bonds_at_the_saddle": "C–O 1.58 Å", "log10_prefactor": 13.5}, {"step": "CCO* → CO* + C*", "times": "9/2", "values": "as above"}, {"step": "C* + O* → CO*", "times": "9/2", "rev-vdW-DF2": [1.73, 2.56, -13.8, -9.0, -5.7], "r²SCAN+rVV10": [1.88, 2.79, -16.1, -11.0, -7.4], "optB88-vdW": [1.71, 2.54, -13.5, -8.8, -5.5], "RPBE": [1.4, 2.42, -12.3, -7.8, -4.7], "bonds_at_the_saddle": "C–O 1.88 Å", "log10_prefactor": 13.5}, {"step": "CO* + O* → CO2*", "times": "9", "rev-vdW-DF2": [1.47, 1.74, -5.9, -2.7, -0.4], "r²SCAN+rVV10": [1.56, 1.86, -7.2, -3.8, -1.3], "optB88-vdW": [1.51, 1.76, -6.1, -2.8, -0.5], "RPBE": [1.58, 1.77, -6.2, -2.9, -0.6], "bonds_at_the_saddle": "C–O 1.66 Å", "log10_prefactor": 12.6}, {"step": "CO2* → CO2(g)", "times": "9", "rev-vdW-DF2": [1.55, 1.55, 0.1, 3.0, 5.0], "r²SCAN+rVV10": [1.77, 1.77, -2.2, 1.0, 3.3], "optB88-vdW": [1.54, 1.54, 0.2, 3.1, 5.1], "RPBE": [0.58, 0.58, 10.5, 11.6, 12.3], "log10_prefactor": 16.7}]}]}, "competing_reactions": {"fastest_steps_of_each_reactant_and_ligand": {"Mo(acac)3*": [{"step": "Mo(acac)3* → Mo(CH3C(O)CC(CH3)O)(acac)2* + H*", "values": "as above"}, {"step": "Mo(acac)3* → Mo(acac)2* + acac*", "rev-vdW-DF2": [-1.11, 1.02, 2.2, 4.1, 5.5], "r²SCAN+rVV10": [-1.04, 1.27, -0.5, 1.9, 3.6], "optB88-vdW": [-0.97, 0.94, 3.1, 4.8, 6.1], "RPBE": [-0.5, 1.58, -3.8, -0.8, 1.3], "bonds_at_the_saddle": "Mo–C 3.53 Å", "log10_prefactor": 13.1}, {"step": "Mo(acac)3* + O* → Mo(CH3C(O)CC(CH3)O)(acac)2* + OH*", "rev-vdW-DF2": [0.8, 1.73, -4.7, -1.7, 0.4], "r²SCAN+rVV10": [0.98, 1.79, -5.5, -2.3, -0.1], "optB88-vdW": [0.86, 1.77, -5.2, -2.1, 0.1], "RPBE": [1.15, 1.8, -5.5, -2.4, -0.1], "bonds_at_the_saddle": "C–H 1.63 Å, H–O 1.10 Å", "log10_prefactor": 13.5}, {"step": "Mo(acac)3* → Mo(acac)3(g)", "rev-vdW-DF2": [6.83, 6.83, -50.3, -37.2, -28.1], "r²SCAN+rVV10": [7.29, 7.29, -55.1, -41.2, -31.5], "optB88-vdW": [6.5, 6.5, -46.8, -34.3, -25.7], "RPBE": [1.99, 1.99, 1.3, 5.4, 8.1], "log10_prefactor": 22.8}], "O2*": [{"step": "O2* → 2 O*", "rev-vdW-DF2": [-6.85, 0.08, 11.6, 11.7, 11.8], "r²SCAN+rVV10": [-7.38, 0.05, 11.9, 12.0, 12.1], "optB88-vdW": [-6.89, 0.08, 11.6, 11.8, 11.9], "RPBE": [-6.29, 0.14, 11.0, 11.2, 11.4], "bonds_at_the_saddle": "O–O 1.30 Å", "log10_prefactor": 12.4}, {"step": "O2* → O2(g)", "rev-vdW-DF2": [1.65, 1.65, -1.2, 1.7, 3.7], "r²SCAN+rVV10": [1.42, 1.42, 1.2, 3.7, 5.4], "optB88-vdW": [1.7, 1.7, -1.8, 1.2, 3.3], "RPBE": [1.24, 1.24, 3.1, 5.3, 6.8], "log10_prefactor": 16.2}], "NH3*": [{"step": "NH3* + N* → NH2* + NH*", "rev-vdW-DF2": [-0.63, 0.58, 7.3, 8.1, 8.7], "r²SCAN+rVV10": [-0.65, 0.62, 7.0, 7.8, 8.4], "optB88-vdW": [-0.62, 0.6, 7.1, 7.9, 8.5], "RPBE": [-0.45, 0.7, 6.1, 7.1, 7.8], "bonds_at_the_saddle": "N–H 1.22 Å, N–H 1.45 Å", "log10_prefactor": 13.2}, {"step": "NH3* → NH2* + H*", "rev-vdW-DF2": [-0.83, 0.76, 5.8, 6.9, 7.7], "r²SCAN+rVV10": [-0.9, 0.78, 5.7, 6.8, 7.6], "optB88-vdW": [-0.82, 0.82, 5.2, 6.4, 7.3], "RPBE": [-0.65, 0.92, 4.1, 5.5, 6.5], "bonds_at_the_saddle": "N–H 1.33 Å", "log10_prefactor": 13.6}, {"step": "NH3* → NH3(g)", "rev-vdW-DF2": [1.12, 1.12, 4.3, 6.2, 7.5], "r²SCAN+rVV10": [1.21, 1.21, 3.3, 5.4, 6.8], "optB88-vdW": [1.12, 1.12, 4.3, 6.2, 7.4], "RPBE": [0.67, 0.67, 9.1, 10.2, 10.8], "log10_prefactor": 16.0}], "acac*": [{"step": "acac* → CH3CCHC(CH3)O* + O*", "rev-vdW-DF2": [-1.75, 0.35, 10.2, 10.7, 11.1], "r²SCAN+rVV10": [-1.87, 0.32, 10.5, 11.0, 11.3], "optB88-vdW": [-1.69, 0.42, 9.4, 10.1, 10.6], "RPBE": [-1.67, 0.46, 9.0, 9.7, 10.2], "bonds_at_the_saddle": "C–O 1.85 Å", "log10_prefactor": 13.8}, {"step": "acac* → CH3C(O)CC(CH3)O* + H*", "rev-vdW-DF2": [-0.52, 0.48, 9.3, 10.0, 10.5], "r²SCAN+rVV10": [-0.54, 0.42, 10.0, 10.6, 11.0], "optB88-vdW": [-0.47, 0.6, 8.1, 9.0, 9.6], "RPBE": [-0.58, 0.58, 8.3, 9.2, 9.8], "bonds_at_the_saddle": "C–H 1.56 Å", "log10_prefactor": 14.3}, {"step": "acac* → CH3C(CH)O* + CH3CO*", "rev-vdW-DF2": [-0.4, 0.47, 8.3, 9.2, 9.8], "r²SCAN+rVV10": [-0.48, 0.45, 8.5, 9.3, 9.8], "optB88-vdW": [-0.31, 0.49, 8.1, 9.0, 9.6], "RPBE": [-0.47, 0.41, 8.9, 9.7, 10.2], "bonds_at_the_saddle": "C–C 1.96 Å", "log10_prefactor": 13.3}]}, "the_precursor_alone": {"gases_given_off_less_taken_up_per_nm2": {"H2(g)": 7.1, "Mo(acac)3(g)": -0.76, "CH3CCC(CH3)O(g)": 0.29, "CO(g)": 0.007}, "left_on_each_nm2": {"C2*": 4.6, "O*": 4.3, "C*": 0.71}, "doubt": "On a real face they may stay, or react in another way.", "one_of_its_routes": "Mo(acac)3(g) → Mo(s) + 21/2 H2(g) + 15/2 C2* + 6 O*", "steps": [{"step": "Mo(acac)3(g) → Mo(acac)3*", "values": "as above"}, {"step": "Mo(acac)3* → Mo(CH3C(O)CC(CH3)O)(acac)2* + H*", "values": "as above"}, {"step": "Mo(CH3C(O)CC(CH3)O)(acac)2* → Mo(acac)2* + CH3C(O)CC(CH3)O*", "values": "as above"}, {"step": "Mo(acac)2* → Mo(CH3C(O)CC(CH3)O)(acac)* + H*", "values": "as above"}, {"step": "Mo(CH3C(O)CC(CH3)O)(acac)* → Mo(acac)* + CH3C(O)CC(CH3)O*", "values": "as above"}, {"step": "Mo(acac)* → Mo(CH3C(O)CC(CH3)O)* + H*", "values": "as above"}, {"step": "Mo(CH3C(O)CC(CH3)O)* → Mo* + CH3C(O)CC(CH3)O*", "values": "as above"}, {"step": "CH3C(O)CC(CH3)O* → CH3CCC(CH3)O* + O*", "times": "3", "rev-vdW-DF2": [-1.7, 0.3, 9.8, 10.3, 10.7], "r²SCAN+rVV10": [-1.89, 0.22, 10.7, 11.1, 11.3], "optB88-vdW": [-1.67, 0.32, 9.7, 10.2, 10.6], "RPBE": [-1.64, 0.47, 8.0, 8.9, 9.4], "bonds_at_the_saddle": "C–O 1.88 Å", "log10_prefactor": 13.0}, {"step": "CH3CCC(CH3)O* → CH3CCCCH3* + O*", "times": "3", "rev-vdW-DF2": [-1.42, 0.23, 10.9, 11.2, 11.5], "r²SCAN+rVV10": [-1.5, 0.27, 10.5, 11.0, 11.3], "optB88-vdW": [-1.4, 0.22, 11.0, 11.3, 11.6], "RPBE": [-1.36, 0.24, 10.8, 11.2, 11.5], "bonds_at_the_saddle": "C–O 1.80 Å", "log10_prefactor": 13.3}, {"step": "CH3CCCCH3* → CH3CCCCH2* + H*", "times": "3", "rev-vdW-DF2": [-0.1, 0.6, 7.8, 8.7, 9.3], "r²SCAN+rVV10": [-0.15, 0.62, 7.5, 8.5, 9.1], "optB88-vdW": [-0.08, 0.67, 7.0, 8.0, 8.8], "RPBE": [-0.01, 0.68, 6.9, 8.0, 8.7], "bonds_at_the_saddle": "C–H 1.60 Å", "log10_prefactor": 13.9}, {"step": "CH3CCCCH2* → CH3CCCCH* + H*", "times": "3", "rev-vdW-DF2": [-0.72, 0.41, 9.8, 10.4, 10.7], "r²SCAN+rVV10": [-0.86, 0.34, 10.6, 11.0, 11.2], "optB88-vdW": [-0.63, 0.53, 8.5, 9.3, 9.8], "RPBE": [-0.56, 0.56, 8.2, 9.0, 9.6], "bonds_at_the_saddle": "C–H 1.46 Å", "log10_prefactor": 13.9}, {"step": "CH3CCCCH* → CH2CCCCH* + H*", "times": "3", "rev-vdW-DF2": [0.05, 0.62, 7.6, 8.5, 9.2], "r²SCAN+rVV10": [0.02, 0.64, 7.3, 8.3, 9.0], "optB88-vdW": [0.07, 0.69, 6.9, 7.9, 8.7], "RPBE": [0.15, 0.73, 6.5, 7.6, 8.4], "bonds_at_the_saddle": "C–H 1.58 Å", "log10_prefactor": 14.0}, {"step": "CH2CCCCH* → CHCCCCH* + H*", "times": "3", "rev-vdW-DF2": [-0.5, 0.52, 8.6, 9.3, 9.8], "r²SCAN+rVV10": [-0.64, 0.45, 9.3, 9.9, 10.3], "optB88-vdW": [-0.39, 0.67, 7.0, 8.0, 8.7], "RPBE": [-0.34, 0.69, 6.8, 7.8, 8.5], "bonds_at_the_saddle": "C–H 1.46 Å", "log10_prefactor": 13.8}, {"step": "CHCCCCH* → CHCCC* + CH*", "times": "3", "rev-vdW-DF2": [-0.7, 0.53, 8.0, 9.0, 9.6], "r²SCAN+rVV10": [-0.81, 0.53, 8.1, 9.0, 9.7], "optB88-vdW": [-0.76, 0.51, 8.2, 9.1, 9.7], "RPBE": [-0.75, 0.52, 8.1, 9.0, 9.7], "bonds_at_the_saddle": "C–C 1.97 Å", "log10_prefactor": 13.6}, {"step": "CHCCC* → CHC* + C2*", "times": "3", "rev-vdW-DF2": [-0.93, 0.56, 7.3, 8.3, 9.0], "r²SCAN+rVV10": [-1.02, 0.61, 6.8, 7.9, 8.7], "optB88-vdW": [-0.99, 0.56, 7.4, 8.4, 9.1], "RPBE": [-0.98, 0.57, 7.2, 8.2, 9.0], "bonds_at_the_saddle": "C–C 1.91 Å", "log10_prefactor": 13.3}, {"step": "CHC* → C2* + H*", "times": "3", "rev-vdW-DF2": [-0.15, 1.0, 3.8, 5.5, 6.6], "r²SCAN+rVV10": [-0.21, 1.02, 3.6, 5.3, 6.5], "optB88-vdW": [-0.14, 1.05, 3.3, 5.1, 6.3], "RPBE": [-0.1, 1.05, 3.3, 5.0, 6.3], "bonds_at_the_saddle": "C–H 1.39 Å", "log10_prefactor": 14.3}, {"step": "CH* → C* + H*", "times": "3", "values": "as above"}, {"step": "2 C* → C2*", "times": "3/2", "values": "as above"}, {"step": "2 H* → H2*, with no saddle by assumption", "times": "21/2", "values": "as above"}, {"step": "H2* → H2(g)", "times": "21/2", "values": "as above"}, {"step": "Mo* → Mo(s)", "values": "as above"}]}, "by_thermodynamics": {"about": "Each reactant's most favourable overall reaction by itself or with the film, whatever its rate, among the calculated solids and this network's gases, by rev-vdW-DF2's free energy at 300 °C.", "Mo(acac)3": {"reaction": "32 Mo(s) + Mo(acac)3(g) → 15 Mo2C(s) + 3 MoO2(s) + 21/2 H2(g)", "electronic energy, and free energy at 200, 300 and 400 °C with each gas at 1 bar, in eV": {"rev-vdW-DF2": [-12.75, -20.01, -20.94, -21.92], "r²SCAN+rVV10": [-10.94, -18.2, -19.13, -20.11], "optB88-vdW": [-12.51, -19.76, -20.69, -21.67], "RPBE": [-6.41, -13.66, -14.59, -15.57]}, "agreement": "The functionals agree on the sign at 300 °C, where they differ by up to 6.35 eV, or 34% of its mean size."}, "O2": {"reaction": "Mo(s) + O2(g) → MoO2(s)", "electronic energy, and free energy at 200, 300 and 400 °C with each gas at 1 bar, in eV": {"rev-vdW-DF2": [-6.27, -5.32, -5.13, -4.94], "r²SCAN+rVV10": [-6.48, -5.53, -5.34, -5.15], "optB88-vdW": [-6.56, -5.61, -5.42, -5.23], "RPBE": [-5.19, -4.23, -4.04, -3.86]}, "agreement": "The functionals agree on the sign at 300 °C, where they differ by up to 1.38 eV, or 28% of its mean size."}, "NH3": {"reaction": "2 Mo(s) + NH3(g) → Mo2N(s) + 3/2 H2(g)", "electronic energy, and free energy at 200, 300 and 400 °C with each gas at 1 bar, in eV": {"rev-vdW-DF2": [-0.29, -0.78, -0.82, -0.86], "r²SCAN+rVV10": [-0.12, -0.61, -0.64, -0.69], "optB88-vdW": [-0.35, -0.84, -0.88, -0.92], "RPBE": [0.37, -0.12, -0.16, -0.2]}, "agreement": "The functionals agree on the sign at 300 °C, where they differ by up to 0.72 eV, or 115% of its mean size."}}, "decomposition_in_the_gas": {"method": "Single points in Gaussian bases in our DFT code, on PBE0-D3(BJ) structures, for the single steps that a search with the learned potential OrbMol-v2 found likeliest. Saddles have transition-state theory's rates, and bonds that break without one a ceiling, from rejoining at every collision. The rates are for 10 Pa of the vapour in 100 Pa of N2, and are forward ones alone, so less is lost where the products rejoin. Surfaces, chains and routes of several steps aren't counted, and can be far faster. Against 5 measured rates of silanes' and aluminium alkyls' eliminations at high pressure, the rates were off by a mean factor of 18.1 in ωB97M-V, 19.8 in PBE0-D3(BJ) and 86.0 in r²SCAN-D4. As free-energy barriers, in ωB97M-V, 8 differences between them of over 0.2 eV (0.68 on average) were 29% off, and 100% had the right sign. So ωB97M-V missed our pass mark (tenfold, with differences under 50% off and 85% right in sign). No transition metal's rate was checked, nor the slowing at low pressure. These rates aren't in the simulation.", "Mo(acac)3": {"fastest_at_400_°C": "Mo(acac)3 → Mo(acac)2(CH3) + CH3C(O)CHCO", "log10 of a ceiling on the calculated channels' forward rate per second at 200, 300 and 400 °C": {"ωB97M-V": [-15.9, -10.6, -6.9], "PBE0-D3(BJ)": [-15.1, -9.9, -6.3], "r²SCAN-D4": [-12.6, -7.8, -4.5], "ωB97M(2)": [-15.6, -10.4, -6.7]}}, "O2": {"fastest_at_400_°C": "O2 → 2 O", "log10 of a ceiling on the calculated channels' forward rate per second at 200, 300 and 400 °C": {"ωB97M-V": [-48.3, -38.7, -32.0], "PBE0-D3(BJ)": [-49.1, -39.4, -32.5], "r²SCAN-D4": [-51.4, -41.2, -34.1], "ωB97M(2)": [-47.9, -38.4, -31.7], "CCSD(T)": [-45.8, -36.6, -30.2]}}, "NH3": {"fastest_at_400_°C": "NH3 → NH2 + H", "log10 of a ceiling on the calculated channels' forward rate per second at 200, 300 and 400 °C": {"ωB97M-V": [-38.2, -29.6, -23.6], "PBE0-D3(BJ)": [-36.8, -28.6, -22.7], "r²SCAN-D4": [-36.3, -28.1, -22.3], "ωB97M(2)": [-38.4, -29.8, -23.8], "CCSD(T)": [-37.9, -29.4, -23.5]}}}}, "simulated_growth": {"about": "Simulated every 25 °C. Growth is the metal's atoms a nm² in the last cycle, and counts from 0.15. It's unlimited, as in chemical vapour deposition, if it's over 30 or if a dose of the precursor by itself still deposits over a quarter as much after 200 to 1,900 s of it, on the shared steps, which lack any traps or routes that this cycle's add. That deposit may then still be changing, by tenfold or more. What one reactant deposits otherwise is named at about that share, and etching is a net loss of the metal. Such rates assume an endless supply of gas. Self-limited growth needn't be saturated, since the cycle may clear the residues that stop a reactant by itself. A window is where growth is self-limited, the metal's share of the deposit is within 9 at.% of the film's, the precursor doesn't go on depositing with its residues, and no foreign solid is named. One is named only if it's favoured at the end of every dose (in unlimited growth, of the precursor's), among the elements and the incomplete set of compounds, nearly all binary, that were calculated. The face also has to hold over one atom a nm² of each of its foreign elements, even if only in whole ligands, so a solid may be favoured within a window too. Of several, the one that gains most for each of its atoms is named, though another may be more stable. All four functionals put every checked deposition from a halide, a carbonyl or RuO4 too far uphill, by about half of its enthalpy's mean size, so a lack of growth, or etching, may be false even where they agree.", "doubt": "As the precursor lands, a ligand already lets go of much of its hold on the metal, so its binding includes that, and its first barriers aren't those of the whole molecule. Whether a search finds such a form is partly chance, and can make similar precursors' binding differ by over 2 eV. The precursor's carbon has no sink in the model's main runs, so any that stays shuts the face, and limits the growth by assumption. A lack of deposition by the precursor alone, or a window's upper end, is therefore no sign that it's stable. In the other limit, if its carbon can also become graphite with no barrier, which may be too easy, the precursor alone first goes on depositing at 625 °C in rev-vdW-DF2. Only bare C atoms and chains become graphite, so any other fragments can jam the face, and delay that by over 100 K. Near or below the simulated amounts of O*, DFT's layers rebuild the face or react, so their saturation is unsure, and a real face may go on reacting.", "rev-vdW-DF2": {"outcomes": {"50 to 350 °C": "no growth of Mo, with solid MoO2 favoured", "375 to 400 °C": "self-limited growth, with solid MoO2 favoured", "425 to 650 °C": "self-limited growth"}, "°C": [100, 150, 200, 250, 300, 350], "Mo in a cycle": [0, 0, 0, 0, 0, 0, 1.4], "Mo from the precursor alone, with no sink for its carbon": [0, 0, 0, 0.0084, 0, 0, 0], "Mo from the precursor alone, if its residues can form solids, and its carbon graphite, with no barrier": [0, 0, 0, 0.017, 0, 0, 0], "earlier_cycles_that_did_grow_where_the_last_doesn't,_if_ten_or_more": {"325 °C": 23, "350 °C": 20}, "C left in broken ligands by its first dose": [4.2, 7.9, 8.8, 10, 10], "at_350_°C_where_the_cycles_give_no_growth": {"left_on_each_nm2": {"O*": 16, "MoO(acac)*": 2.0}}}, "r²SCAN+rVV10": {"outcomes": {"50 to 400 °C": "no growth of Mo, with solid MoO2 favoured", "425 to 450 °C": "self-limited growth, with solid MoO2 favoured", "475 to 650 °C": "self-limited growth"}, "°C": [100, 150, 200, 250, 300, 350], "Mo in a cycle": [0, 0, 0, 0, 0, 0, 0], "Mo from the precursor alone, with no sink for its carbon": [0, 0, 0, 0, 0, 0, 0], "Mo from the precursor alone, if its residues can form solids, and its carbon graphite, with no barrier": [0, 0, 0, 0, 0.026, 0, 0], "earlier_cycles_that_did_grow_where_the_last_doesn't,_if_ten_or_more": {"400 °C": 16}, "C left in broken ligands by its first dose": [0.059, 3.5, 7.6, 8.1, 9.6, 10], "at_400_°C_where_the_cycles_give_no_growth": {"left_on_each_nm2": {"O*": 15, "MoO(acac)*": 2.0}}}, "optB88-vdW": {"outcomes": {"50 to 350 °C": "no growth of Mo, with solid MoO2 favoured", "375 to 425 °C": "self-limited growth, with solid MoO2 favoured", "450 to 650 °C": "self-limited growth"}, "°C": [100, 150, 200, 250, 300, 350], "Mo in a cycle": [0, 0, 0, 0, 0, 0, 1.2], "Mo from the precursor alone, with no sink for its carbon": [0, 0, 0, 0.0089, 0, 0, 0], "Mo from the precursor alone, if its residues can form solids, and its carbon graphite, with no barrier": [0, 0, 0, 0.023, 0, 0, 0], "C left in broken ligands by its first dose": [4.0, 7.2, 7.9, 9.2, 10, 10], "at_350_°C_where_the_cycles_give_no_growth": {"left_on_each_nm2": {"O*": 16, "MoO(acac)*": 2.0}}}, "RPBE": {"outcomes": {"50 to 300 °C": "no growth of Mo, with solid Mo4O11 favoured", "325 °C": "self-limited growth, with solid MoO2 favoured", "350 °C": "self-limited growth, with solid Mo4O11 favoured", "375 to 650 °C": "self-limited growth"}, "°C": [100, 150, 200, 250, 300, 350], "Mo in a cycle": [0, 0, 0, 0, 0, 0.8], "Mo from the precursor alone, with no sink for its carbon": [0, 0, 0, 0, 0, 0, 0], "Mo from the precursor alone, if its residues can form solids, and its carbon graphite, with no barrier": [0, 0, 0, 0, 0, 0, 0], "earlier_cycles_that_did_grow_where_the_last_doesn't,_if_ten_or_more": {"300 °C": 11}, "C left in broken ligands by its first dose": [5.3, 5.5], "at_300_°C_where_the_cycles_give_no_growth": {"left_on_each_nm2": {"O*": 14, "MoO(acac)*": 2.0}}}, "rev-vdW-DF2, if every adsorbate crowds every other": {"50 to 75 °C": "no growth of Mo, with solid MoO2 favoured", "100 to 225 °C": "no growth of Mo, with solid C favoured", "250 to 650 °C": "no growth of Mo, with solid MoO2 favoured"}}, "one_simulated_cycle": {"about": "Only the largest amounts are given.", "doses": [{"dose": "Mo(acac)3", "gases_given_off_less_taken_up": {"H2(g)": 14, "CO(g)": 7.7, "Mo(acac)3(g)": -1.4, "CO2(g)": 0.81}, "left_after_its_purge": {"O*": 14, "C2*": 5.2, "C*": 1.6}}, {"dose": "O2", "gases_given_off_less_taken_up": {"O2(g)": -13, "CO2(g)": 12}, "left_after_its_purge": {"O*": 15}}, {"dose": "NH3", "gases_given_off_less_taken_up": {"O2(g)": 0.04}, "left_after_its_purge": {"O*": 15}}]}, "simulated_window_up_to_400_°C": {"rev-vdW-DF2": "none", "r²SCAN+rVV10": "none", "optB88-vdW": "none", "rev-vdW-DF2, if every adsorbate crowds every other": "none", "self-limited growth, without the window's other conditions": {"rev-vdW-DF2": "375 to 400 °C", "r²SCAN+rVV10": "none", "optB88-vdW": "375 to 400 °C"}}}